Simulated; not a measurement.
{"formula": "TaNi8Rh6", "space_group": "P-1", "property": "Bader charges", "method": {"name": "r²SCAN, with Bader's analysis of the density", "program": "our DFT code", "known_error": "In our tests on over 100 crystals, our DFT code's and VASP's mean charges of an element differed by 0.01 e in the median, and by about 0.3 e at most, in perchlorates, where our DFT code's match a calculation with all the electrons."}, "notes": ["Sites are numbered by element in the order of the structure's list, and are given only where an element's atoms differ by 0.05 e or more.", "A Bader charge is not an oxidation state: in a salt it's usually smaller, and in an alloy it also counts how the atoms share the space.", "Our own script averages the atoms' charges, and gives any maximum of the density on a bond between two like atoms of a non-metal or metalloid to those atoms.", "Electrons between the atoms, as in an electride, count as an atom's unless the density has a maximum there.", "The values leave out spin–orbit coupling.", "The remaining notes are on the crystal's structure and ground state.", "r²SCAN can give a metal moments that are too large, or that the real one lacks, and can choose the wrong order."], "structure": {"cell": {"a": 4.54, "b": 6.847, "c": 6.861, "alpha": 95.01, "beta": 108.53, "gamma": 109.02}, "sites": [["Ta", "1a", 0, 0, 0], ["Ni", "2i", 0.0629, 0.4656, 0.3322], ["Ni", "2i", 0.2721, 0.8582, 0.3317], ["Ni", "2i", 0.3272, 0.3335, 0.6661], ["Ni", "2i", 0.3989, 0.8019, 0.0028], ["Rh", "2i", 0.1411, 0.9377, 0.6673], ["Rh", "2i", 0.1981, 0.4026, 0.9965], ["Rh", "2i", 0.4759, 0.2733, 0.339]], "relaxed_in": "r²SCAN", "starting_structure": "a calculated one from the Alexandria database"}, "values": {"mean_charges_e": {"Ta": 1.5, "Ni": 0.07, "Rh": -0.34}, "charges_of_unlike_sites_e": {"Ni1": 0.14, "Ni2": 0.04, "Ni3": 0.14, "Ni4": -0.05}, "mean_basin_volumes_Å3": {"Ta": 11.9, "Ni": 10.8, "Rh": 14.7}}, "ground_state": {"method": "r²SCAN", "program": "our DFT code", "energy_above_hull_meV_per_atom": 89, "magnetic_order": "ferromagnetic"}, "run_times": {"this_property": ["Our DFT code, r²SCAN single point with Bader charges (15 atoms, 528 k-points, spin-polarised): 6.2 min on 16 vCPUs (Intel Xeon)."]}}